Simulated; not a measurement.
{"formula": "Ba2SnSb2", "space_group": "Immm", "property": "band gap", "method": {"name": "HSE06, without phonons or spin–orbit coupling, but for the values that name the coupling", "program": "dft", "known_error": "In our tests HSE06 closed several narrow gaps, of up to 0.3 eV, and an optical one of 0.75 eV. A zero can also be false where the real crystal has a lower symmetry."}, "caution": "The crystal's structure or ground state is in some doubt; see the notes after the results.", "structure": {"cell": {"a": 4.83, "b": 7.224, "c": 10.221}, "sites": [["Ba", "4i", 0, 0, 0.2828], ["Sn", "2b", 0, 0.5, 0.5], ["Sb", "4g", 0, 0.2946, 0]], "relaxed_in": "r²SCAN+rVV10", "starting_structure": "a calculated one, made by putting other elements into a structure from the Materials Project or the Crystallography Open Database and relaxing it with the learned potential PET-OMat"}, "values": {"band_gap_eV": 0.0, "band_gap_with_spin_orbit_eV": 0.0}, "ground_state": {"method": "r²SCAN+rVV10", "program": "dft", "energy_above_hull_meV_per_atom": 36, "band_gap_eV": 0.0, "band_gap_with_spin_orbit_eV": 0.0, "magnetic_order": "none"}, "notes_on_the_results": {"notes": ["When HSE06 is made self-consistent with spin–orbit coupling, there is still no gap.", "The remaining notes are on the crystal's structure and ground state.", "Another structure of this formula, one from Alexandria in space group Cmc2_1, lies 32 meV per atom below the crystal."]}, "run_times": {"this_property": ["HSE06 single point with band energies (5 atoms, 108 k-points, bands at 10 k-points): 19 s on 16 vCPUs (Intel Xeon).", "r²SCAN+SOC single point with band energies (5 atoms, 192 k-points, with a search for the band edges over many further k-points): 49 s on 16 vCPUs (Intel Xeon).", "HSE06+SOC single point with band energies (5 atoms, 108 k-points, bands at 3 k-points): 2.8 min on 16 vCPUs (Intel Xeon).", "r²SCAN single point, 2 runs (5 atoms): 6 s (72 k-points) and 14 s (576 k-points) on 4 vCPUs (Intel Xeon).", "r²SCAN single point with band energies (5 atoms, 256 k-points, bands at 228 k-points): 12 s on 16 vCPUs (Intel Xeon).", "Together these used 68 vCPU-minutes."]}}